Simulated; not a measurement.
{"formula": "PuB2C", "space_group": "R-3m", "property": "optical response and colour of a metal", "method": {"name": "r²SCAN", "program": "dft", "known_error": "In our tests on 21 metals, its reflectance near 633 nm missed the measured one by 4 percentage points in the median, but by 19 to 28 in copper, TiN and AuAl₂, and in an earlier test by 38 in VN."}, "notes": ["The spectrum is that of independent particles, without local fields or spin–orbit coupling. The free electrons' damping isn't calculated, but taken as 0.1 eV. The transitions between bands are smeared by 0.1 eV, and their lifetimes, which would smooth peaks and dips, are left out.", "A reflectance is a flat surface's at normal incidence, and the colour is that of its mirror reflection in daylight. They and ε are means over polarisations. The film is free-standing and has that mean ε, and the sunlight is AM1.5G. The sphere is far smaller than the wavelength, and a value for a range is a mean over photon energy.", "The lowest plasmon is taken as the first energy at which ε₁ rises through zero with an ε₂ under 2, or under 5 if that zero is sharp. The strongest peak of energy loss can lie far higher. Over 8 eV ε₁ often grazes zero, so the plasmon can be many eV wide, and another zero could have counted. Its energy hasn't been tested against measurement.", "The remaining notes are on the crystal's structure and ground state.", "A partly filled 5f shell has several states in r²SCAN, and a calculation can end in one that is up to 0.1 eV per atom above the lowest, with another gap and another ranking of the magnetic orders. In our tests, r²SCAN's volumes for metals with moments on plutonium ran from 6% too small to 10% too large.", "The ground state's moments on plutonium are the spins alone, without the orbital moments that spin–orbit coupling brings. The real moments on plutonium, and their order, may be quite different, and in many such metals they vanish.", "DFT can miss strong correlation in the 5f bands of plutonium, so the real states at the Fermi level may be quite different.", "r²SCAN can give a metal moments that are too large, or that the real one lacks, and can choose the wrong order."], "caution": "Some of these results are doubtful; see the notes after them.", "structure": {"cell": {"a": 6.586, "c": 11}, "sites": [["Pu", "3a", 0, 0, 0], ["Pu", "6c", 0, 0, 0.3105], ["B", "18g", 0.2738, 0, 0.5], ["C", "9d", 0.5, 0, 0.5]], "relaxed_in": "r²SCAN", "starting_structure": "a calculated one from the Materials Project"}, "values": {"unscreened_plasma_energy_of_free_electrons_eV": 1.72, "least_unscreened_plasma_energy_over_polarisations_eV": 1.36, "polarisation_of_plasmon_and_onset": "across c", "lowest_plasmon_eV": 17.75, "interband_onset_eV": null, "reflectance_percent": {"450 nm": 42, "550 nm": 44, "633 nm": 44, "650 nm": 44}, "permittivity_at_633_nm": {"ε1": 5.5, "ε2": 14}, "interband_ε2": {"0.5 eV": 28, "0.75 eV": 32, "1 eV": 29, "1.25 eV": 21, "1.5 eV": 20, "2 eV": 14, "3 eV": 11, "5 eV": 7.5}, "colour_CIELAB": {"L*": 72, "a*": -1, "b*": 3, "C*": 3}, "sunlight_absorbed_by_an_opaque_piece_percent": 53, "daylight_through_a_10_nm_film_percent": 30, "width_of_hyperbolic_range_eV": 0.0, "absorption_of_a_small_sphere_in_water_um2_per_um3": {"400 to 700 nm": 16, "700 to 1350 nm": 5.7}, "mean_interband_ε2_from_800_to_2500_nm": 26}, "ground_state": {"method": "r²SCAN", "program": "dft", "energy_above_hull_meV_per_atom": 0, "magnetic_order": "ferrimagnetic", "kind_of_order_is_decided_in_this_method": false}, "notes_on_the_results": {"notes": ["The free electrons' plasma energy is 1.72 eV (1.9 across c and 1.4 along c). The plasmon is given for light polarised across c, where the crystal conducts best. That polarisation's ε₁ first rises through zero at 0.29 eV, but with an ε₂ of 40 that is too damped to count as a plasmon. The lowest zero that is sharp, or has little loss, is the plasmon at 17.75 eV.", "Up to 8 eV, the mean ε₂ of the transitions between bands has a local peak of 33 at 0.7 eV. For light polarised across c, the ε₂ of the transitions between bands is already over 1 at 0.3 eV, the lowest energy that is looked at, so no onset is given. A clear window, in which it stays under 1 just above the plasmon, is looked for only where the plasmon lies under 5 eV.", "The absorption of a small sphere of it in water has no strong, clear peak between 0.5 and 5 eV, but rises to 46 μm² per μm³ by 5 eV. The sphere's plasmon needs ε₁ near −3.5 and a small ε₂.", "From 7.69 eV to 7.94 eV, ε₁ is negative for one polarisation and positive for another. But to count as hyperbolic it has to be larger in size than ε₂ in both, and no such range is 0.05 eV wide. Within that stretch it comes nearest at 7.80 eV, where ε is 1.1 + 4.9i across c and −0.17 + 6.9i along c.", "These are the figures of the magnetic order that is given, and can change much with that order. The plasma energy and colour can be far off if the moments are false. Correlation, which makes the electrons of a narrow f band heavier, is left out, so the real plasma energies are probably lower. Its magnetic order, with its orbitals, has less symmetry than the structure, and so adds to any difference between polarisations. Domains, or warmth, would average that part out. r²SCAN misplaces the f levels of Pu, so the transitions from or to them are unreliable.", "The remaining notes are on the crystal's structure and ground state.", "The magnetic order is undecided, since most of the net moment is that of Pu spins, alone or in chains or layers, on which the other spins' couplings largely cancel, and no order was obtained that differs only in that these alternate.", "In its magnetic order, a distortion shifts atoms by up to 0.01 Å, which is averaged out in the structure that is given."]}, "run_times": {"this_property": ["r²SCAN single point with independent-particle optics (12 atoms, 800 k-points, 82 empty bands, spin-polarised): 9.6 min on 16 vCPUs (AMD EPYC)."]}}